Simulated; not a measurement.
{"formula": "MgSc2S3", "space_group": "P-3m1", "property": "optical response and colour of a metal", "method": {"name": "r²SCAN", "program": "dft", "known_error": "In our tests on 21 metals, its reflectance near 633 nm missed the measured one by 4 percentage points in the median, but by 19 to 28 in copper, TiN and AuAl₂, and in an earlier test by 38 in VN."}, "notes": ["The spectrum is that of independent particles, without local fields or spin–orbit coupling. The free electrons' damping isn't calculated, but taken as 0.1 eV. The transitions between bands are smeared by 0.1 eV, and their lifetimes, which would smooth peaks and dips, are left out.", "The lowest plasmon is taken as the first energy at which ε₁ rises through zero with an ε₂ under 2, or under 5 if that zero is sharp. The strongest peak of energy loss can lie far higher."], "values": {"unscreened_plasma_energy_of_free_electrons_eV": 3.19, "least_unscreened_plasma_energy_over_polarisations_eV": 1.03, "polarisation_of_plasmon_and_onset": "across c", "lowest_plasmon_eV": 2.47, "interband_onset_eV": null, "width_of_clear_window_above_plasmon_eV": 0.0, "reflectance_percent": {"450 nm": 25, "550 nm": 48, "633 nm": 45, "650 nm": 44}, "permittivity_at_633_nm": {"ε1": 1.1, "ε2": 12}, "dip_in_reflectance": {"wavelength_nm": 420, "reflectance_percent": 7}, "interband_ε2": {"0.5 eV": 25, "0.75 eV": 6.1, "1 eV": 3.6, "1.25 eV": 5.6, "1.5 eV": 9.2, "2 eV": 12, "3 eV": 0.84, "5 eV": 6.3}, "colour_CIELAB": {"L*": 73, "a*": -6, "b*": 32, "C*": 32}, "sunlight_absorbed_by_an_opaque_piece_percent": 51, "daylight_through_a_10_nm_film_percent": 62, "width_of_hyperbolic_range_eV": 0.96, "absorption_of_a_small_sphere_in_water_um2_per_um3": {"400 to 700 nm": 30, "700 to 1350 nm": 14}, "mean_interband_ε2_from_800_to_2500_nm": 7.5}, "structure": {"cell": {"a": 3.677, "c": 9.085}, "sites": [["Mg", "1a", 0, 0, 0], ["Sc", "2d", "1/3", "2/3", 0.347], ["S", "1b", 0, 0, 0.5], ["S", "2d", "1/3", "2/3", 0.8354]], "relaxed_in": "r²SCAN", "starting_structure": "a calculated one from the Open Quantum Materials Database"}, "ground_state": {"method": "r²SCAN", "program": "dft", "energy_above_hull_meV_per_atom": 23, "magnetic_order": "none"}, "notes_on_the_results": {"notes": ["A reflectance is a flat surface's at normal incidence, and the colour is that of its mirror reflection in daylight. They and ε are means over polarisations. The film is free-standing, and the sunlight is AM1.5G. The sphere is far smaller than the wavelength, and a value for a range is a mean over photon energy. The dip is the lowest clear local minimum from 390 to 750 nm, and its place is only rough.", "The crystal is so anisotropic that the film is calculated from the whole tensor of ε, and not from its mean. The film's value is the daylight that passes through flat grains which are much wider than the wavelength, averaged over all their orientations, for unpolarised light that falls face on. A single crystal 10 nm thick would pass 52 to 75%, depending on its orientation. A film whose grains are far smaller than its thickness would pass 58%, by Bruggeman's effective medium. We haven't tested either model of the grains against a measured film, and grains of a size between them can give a value outside both.", "The free electrons' plasma energy is 3.19 eV (3.8 across c and 1.0 along c). The plasmon is given for light polarised across c, where the crystal conducts best. With the transitions between bands, the lowest plasmon lies at 2.47 eV, where that polarisation's ε₁ rises through zero and ε₂, with the free electrons' part, is 1.4. By axis, the lowest plasmons are: 2.47 eV across c and 2.89 eV (a zero at 0.24 eV is too damped) along c.", "Up to 8 eV, the mean ε₂ of the transitions between bands has local peaks of 12 at 2.0 eV, 8.0 at 5.4 eV and 8.7 at 7.2 eV. For light polarised across c, the ε₂ of the transitions between bands is already over 1 at 0.3 eV, the lowest energy that is looked at, so no onset is given. But it falls under 1 higher up. Counting only energies below 5 eV, it stays there longest from 2.59 eV, and that stretch ends at 3.22 eV. It is over 1 at the plasmon, so no clear window, in which it would stay under 1, opens there.", "At 633 nm, by axis, ε is −1.7 + 4.6i across c and 6.7 + 27i along c. Depending on the polarisation, it reflects 40% across c and 55% along c, a contrast of 16 points by the unrounded values.", "Between 0.5 and 5 eV, a small sphere of it in water absorbs with its most prominent peak at 2.72 eV, where its cross-section for each volume is 65 μm² per μm³ and ε is −3.1 + 1.5i for the polarisation that absorbs most. The sphere's plasmon needs ε₁ near −3.5 and a small ε₂.", "From 0.43 eV to 1.39 eV the crystal is hyperbolic: ε₁ is negative for one polarisation and positive for another, and in both larger in size than ε₂. The loss matters least at 0.88 eV, where ε is −26 + 6.6i across c and 15 + 2.4i along c. Its lower end is set by the positive ε₁, and just beyond it ε is 8.1 + 8.1i along c. Its upper end is set by the negative ε₁, and just beyond it ε is −5.5 + 5.6i across c."]}, "run_times": {"this_property": ["r²SCAN single point with independent-particle optics (6 atoms, 576 k-points, 42 empty bands): 26 min on 4 vCPUs (AMD EPYC)."]}}